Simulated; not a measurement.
{"formula": "La4Ga2O9", "space_group": "P2_1/c", "property": "electric field gradients and quadrupole couplings", "method": {"name": "r²SCAN", "program": "dft", "known_error": "In our tests on 74 crystals, 83 quadrupole couplings of various elements lay typically 10% from the measured ones, and within 25% four times in five, though small ones can be far off."}, "notes": ["The gradients are for atoms at rest. Vzz is the tensor's principal value of largest size. A coupling is the size of eQVzz/h, for the isotope's tabulated quadrupole moment Q (Stone, IAEA, INDC(NDS)-0833, 2021). A site's number counts its element's sites in the structure's order.", "The remaining notes are on the crystal's structure and ground state.", "The gap in r²SCAN is typically 20 to 30% too narrow, by our tests."], "caution": "Some of these results are doubtful; see the notes after them.", "values": {"sites": {"La1": {"Vzz_1e21_V_per_m2": -12.8, "asymmetry": 0.99, "isotope": "139La", "quadrupole_coupling_size_MHz": 63.8, "highest_NQR_line_MHz": 12.2}, "La2": {"Vzz_1e21_V_per_m2": -10.5, "asymmetry": 0.45, "isotope": "139La", "quadrupole_coupling_size_MHz": 52.4, "highest_NQR_line_MHz": 11.0}, "La3": {"Vzz_1e21_V_per_m2": 16.0, "asymmetry": 0.4, "isotope": "139La", "quadrupole_coupling_size_MHz": 79.7, "highest_NQR_line_MHz": 16.8}, "La4": {"Vzz_1e21_V_per_m2": 21.9, "asymmetry": 0.31, "isotope": "139La", "quadrupole_coupling_size_MHz": 109, "highest_NQR_line_MHz": 23.1}, "Ga1": {"Vzz_1e21_V_per_m2": 6.9, "asymmetry": 0.77, "Vzz_axis": "at 74° to its shortest bond (to O)", "isotope": "69Ga", "quadrupole_coupling_size_MHz": 28.5, "highest_NQR_line_MHz": 15.6}, "Ga2": {"Vzz_1e21_V_per_m2": 6.97, "asymmetry": 0.7, "Vzz_axis": "at 75° to its shortest bond (to O)", "isotope": "69Ga", "quadrupole_coupling_size_MHz": 28.8, "highest_NQR_line_MHz": 15.5}, "O1": {"Vzz_1e21_V_per_m2": -0.82, "asymmetry": 0.83, "isotope": "17O", "quadrupole_coupling_size_MHz": 0.508, "highest_NQR_line_MHz": 0.138}, "O2": {"Vzz_1e21_V_per_m2": 5.19, "asymmetry": 0.72, "isotope": "17O", "quadrupole_coupling_size_MHz": 3.21, "highest_NQR_line_MHz": 0.89}, "O3": {"Vzz_1e21_V_per_m2": 6.35, "asymmetry": 0.11, "isotope": "17O", "quadrupole_coupling_size_MHz": 3.93, "highest_NQR_line_MHz": 1.18}, "O4": {"Vzz_1e21_V_per_m2": 5.33, "asymmetry": 0.22, "isotope": "17O", "quadrupole_coupling_size_MHz": 3.3, "highest_NQR_line_MHz": 0.98}, "O5": {"Vzz_1e21_V_per_m2": 5.2, "asymmetry": 0.16, "isotope": "17O", "quadrupole_coupling_size_MHz": 3.22, "highest_NQR_line_MHz": 0.962}, "O6": {"Vzz_1e21_V_per_m2": 5.11, "asymmetry": 0.31, "isotope": "17O", "quadrupole_coupling_size_MHz": 3.17, "highest_NQR_line_MHz": 0.933}, "O7": {"Vzz_1e21_V_per_m2": 4.53, "asymmetry": 0.18, "isotope": "17O", "quadrupole_coupling_size_MHz": 2.8, "highest_NQR_line_MHz": 0.836}, "O8": {"Vzz_1e21_V_per_m2": 0.94, "asymmetry": 0.27, "isotope": "17O", "quadrupole_coupling_size_MHz": 0.58, "highest_NQR_line_MHz": 0.171}, "O9": {"Vzz_1e21_V_per_m2": 5.71, "asymmetry": 0.06, "isotope": "17O", "quadrupole_coupling_size_MHz": 3.53, "highest_NQR_line_MHz": 1.06}}}, "structure": {"cell": {"a": 7.985, "b": 11.212, "c": 11.615, "beta": 109.49}, "sites": [["La", "4e", 0.0222, 0.0982, 0.2867], ["La", "4e", 0.1665, 0.6233, 0.5734], ["La", "4e", 0.336, 0.1242, 0.915], ["La", "4e", 0.4745, 0.5847, 0.1915], ["Ga", "4e", 0.1537, 0.1894, 0.6185], ["Ga", "4e", 0.2787, 0.6922, 0.8704], ["O", "4e", 0.0707, 0.0094, 0.8992], ["O", "4e", 0.0659, 0.7479, 0.883], ["O", "4e", 0.1369, 0.2281, 0.4626], ["O", "4e", 0.2039, 0.037, 0.6776], ["O", "4e", 0.2675, 0.7194, 0.2333], ["O", "4e", 0.2769, 0.5365, 0.8237], ["O", "4e", 0.285, 0.2182, 0.2487], ["O", "4e", 0.4246, 0.0017, 0.105], ["O", "4e", 0.4234, 0.7329, 0.0222]], "relaxed_in": "r²SCAN", "starting_structure": "a measured one from the Crystallography Open Database"}, "ground_state": {"method": "r²SCAN", "program": "dft", "energy_above_hull_meV_per_atom": 0, "magnetic_order": "none"}, "notes_on_the_results": {"notes": ["By Löwdin's projections, Ga1's p orbital along the axis of Vzz holds 0.42 electrons, and the two across it 0.47 each on average; Ga2's p orbital along the axis of Vzz holds 0.43 electrons, and the two across it 0.47 each on average. These counts move charge from anions to cations, so they compare only between sites with like neighbours, and to about 0.03 electron. In our tests an imbalance of under 0.2 electron followed the gradient poorly.", "Where the asymmetry is near 1, Vzz's sign and axis say little."]}, "run_times": {"this_property": ["r²SCAN single point with electric field gradients (60 atoms, 48 k-points): 43 s on 16 vCPUs (AMD EPYC).", "r²SCAN single point (60 atoms, 48 k-points): 81 s on 16 vCPUs (AMD EPYC).", "Together these used 33 vCPU-minutes."]}}